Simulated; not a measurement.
{"formula": "Cs3NaOs2O9", "space_group": "P6_3/mmc", "property": "Mössbauer parameters", "of": {"nucleus": "189Os"}, "method": {"name": "r²SCAN", "program": "dft", "known_error": "These runs use the DFT code's usual PAW data, as the ground state did."}, "notes": ["The parameters are for atoms at rest. Velocities are for the γ ray of 36.2 keV. The coupling is eQVzz, for the ground level's tabulated quadrupole moment Q of +860 mb (Stone, IAEA, INDC(NDS)-0833, 2021).", "The hyperfine field rests on the calculated magnetic order, leaves out its orbital and dipolar parts, which can be as large, and isn't given as a value. It has hardly been tested at this nucleus, and may be several times off.", "The isomer shift is against a source of ¹⁸⁹Ir, from the density at the nucleus by a straight line that is fitted to the measured shifts of 5 sites. So few sites, none of them in an alloy, make the known error itself unsure, and three of them are complex ions, which we calculated in salts of our own choice. We haven't compared this nucleus's calculated couplings with measured ones.", "Spin–orbit coupling is left out, which can move the gradients at and beside Os. In our tests it moved some heavy elements' by next to nothing, and Bi's in Bi₂Se₃ by over half.", "The gradients are those of the magnetic state, whose order, uneven filling of the orbitals or slight distortion can give a site a gradient or an asymmetry that the structure's symmetry forbids.", "The gradient at Os depends on how its open d shell is filled, which spin–orbit coupling, left out here, can change. In our tests on four salts of Fe with nearly degenerate d orbitals, the splittings were mostly 1.6 to 3 times too large.", "The remaining notes are on the crystal's structure and ground state.", "The ground state's band edges weren't searched for again with spin–orbit coupling, so its gap with that may be too wide. The ground state's two gaps alone don't show whether spin–orbit coupling has inverted the bands.", "The magnetic orders were compared without spin–orbit coupling, which is strong on Os, and can change which is lowest.", "r²SCAN can choose the wrong magnetic order, or give one to a crystal that really has none."], "caution": "The crystal's structure or ground state is in some doubt; see the notes after the results.", "values": {"sites": {"Os": {"isomer_shift_mm_per_s": -1.87, "quadrupole_coupling_mm_per_s": 11.57, "Vzz_1e21_V_per_m2": 16.2, "asymmetry": 0.06, "Vzz_axis": "along c", "contact_hyperfine_field_T": null}}}, "structure": {"cell": {"a": 6.352, "c": 14.644}, "sites": [["Cs", "2b", 0, 0, 0.25], ["Cs", "4f", "1/3", "2/3", 0.1018], ["Na", "2a", 0, 0, 0], ["Os", "4f", "1/3", "2/3", 0.652], ["O", "6h", 0.5397, 0.0794, 0.25], ["O", "12k", 0.1908, 0.3816, 0.5925]], "relaxed_in": "r²SCAN", "starting_structure": "a guess, made by putting other elements into another crystal's structure, and relaxing or resizing it with learned potentials"}, "ground_state": {"method": "r²SCAN", "program": "dft", "energy_above_hull_meV_per_atom": 0, "magnetic_order": "antiferromagnetic"}, "notes_on_the_results": {"notes": ["At Os the calculation gives a contact hyperfine field of size 38.5 T.", "By Löwdin's projections in the DFT code, Os's d orbitals hold 5.51 electrons, and dxy + dx²−y² − (dxz + dyz)/2 − dz² is +0.14, with z along the axis of Vzz. These counts move charge from anions to cations, so they compare only between sites with like neighbours, and to about 0.03 electron. A positive imbalance makes Vzz more positive, but uneven p orbitals, which aren't counted, often outweigh it.", "The remaining notes are on the crystal's structure and ground state.", "Without a U, the gap in r²SCAN of a compound with moments on an open d shell can be several times too narrow."]}, "run_times": {"this_property": ["r²SCAN single point with electric field gradients (60 atoms, 54 k-points, spin-polarised): 31 s on 16 vCPUs (Intel Xeon).", "r²SCAN single point (60 atoms, 54 k-points, spin-polarised): 3.1 min on 16 vCPUs (Intel Xeon).", "Together these used 59 vCPU-minutes."]}}